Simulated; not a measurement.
{"formula": "C10H9I3N2", "space_group": "P-1", "property": "electric field gradients and quadrupole couplings", "method": {"name": "r²SCAN+rVV10", "program": "dft", "known_error": "In our tests on 74 crystals, 83 quadrupole couplings of various elements lay typically 10% from the measured ones, and within 25% four times in five, though small ones can be far off."}, "notes": ["The gradients are for atoms at rest. Vzz is the tensor's principal value of largest size. A coupling is the size of eQVzz/h, for the isotope's tabulated quadrupole moment Q (Stone, IAEA, INDC(NDS)-0833, 2021). A site's number counts its element's sites in the structure's order.", "Spin–orbit coupling is left out, which can move the gradients at and beside I. In our tests it moved some heavy elements' by next to nothing, and Bi's in Bi₂Se₃ by over half.", "Our tests had no ²H, and no ¹⁴N in a molecule. Where water or a CH₃, NH₃ or NH₄ group turns, a measured coupling is an average, and can be far smaller.", "The remaining notes are on the crystal's structure and ground state.", "With spin–orbit coupling a gap in r²SCAN+rVV10 is usually too narrow, so it needn't be nearer the real one than the gap without."], "caution": "Some of these results are doubtful; see the notes after them.", "values": {"sites": {"C1": {"Vzz_1e21_V_per_m2": 3.01, "asymmetry": 0.15}, "C2": {"Vzz_1e21_V_per_m2": -3.26, "asymmetry": 0.88}, "C3": {"Vzz_1e21_V_per_m2": 3.17, "asymmetry": 0.14}, "C4": {"Vzz_1e21_V_per_m2": 3.26, "asymmetry": 0.77}, "C5": {"Vzz_1e21_V_per_m2": 3.18, "asymmetry": 0.42}, "C6": {"Vzz_1e21_V_per_m2": 3.75, "asymmetry": 0.19}, "C7": {"Vzz_1e21_V_per_m2": 3.21, "asymmetry": 0.16}, "C8": {"Vzz_1e21_V_per_m2": 3.22, "asymmetry": 0.75}, "C9": {"Vzz_1e21_V_per_m2": -3.22, "asymmetry": 0.88}, "C10": {"Vzz_1e21_V_per_m2": 3.12, "asymmetry": 0.19}, "H1": {"Vzz_1e21_V_per_m2": 2.8, "asymmetry": 0.06, "isotope": "2H", "quadrupole_coupling_size_MHz": 0.194, "highest_NQR_line_MHz": 0.148}, "H2": {"Vzz_1e21_V_per_m2": 2.71, "asymmetry": 0.08, "isotope": "2H", "quadrupole_coupling_size_MHz": 0.187, "highest_NQR_line_MHz": 0.144}, "H3": {"Vzz_1e21_V_per_m2": 2.8, "asymmetry": 0.06, "isotope": "2H", "quadrupole_coupling_size_MHz": 0.193, "highest_NQR_line_MHz": 0.148}, "H4": {"Vzz_1e21_V_per_m2": 2.72, "asymmetry": 0.08, "isotope": "2H", "quadrupole_coupling_size_MHz": 0.188, "highest_NQR_line_MHz": 0.145}, "H5": {"Vzz_1e21_V_per_m2": 1.03, "asymmetry": 0.35, "isotope": "2H", "quadrupole_coupling_size_MHz": 0.072, "highest_NQR_line_MHz": 0.06}, "H6": {"Vzz_1e21_V_per_m2": 2.8, "asymmetry": 0.07, "isotope": "2H", "quadrupole_coupling_size_MHz": 0.193, "highest_NQR_line_MHz": 0.148}, "H7": {"Vzz_1e21_V_per_m2": 2.74, "asymmetry": 0.08, "isotope": "2H", "quadrupole_coupling_size_MHz": 0.189, "highest_NQR_line_MHz": 0.146}, "H8": {"Vzz_1e21_V_per_m2": 2.72, "asymmetry": 0.08, "isotope": "2H", "quadrupole_coupling_size_MHz": 0.188, "highest_NQR_line_MHz": 0.145}, "H9": {"Vzz_1e21_V_per_m2": 2.8, "asymmetry": 0.06, "isotope": "2H", "quadrupole_coupling_size_MHz": 0.193, "highest_NQR_line_MHz": 0.148}, "N1": {"Vzz_1e21_V_per_m2": -7.84, "asymmetry": 0.24, "isotope": "14N", "quadrupole_coupling_size_MHz": 3.87, "highest_NQR_line_MHz": 3.14}, "N2": {"Vzz_1e21_V_per_m2": -2.95, "asymmetry": 0.65, "isotope": "14N", "quadrupole_coupling_size_MHz": 1.46, "highest_NQR_line_MHz": 1.33}, "I1": {"Vzz_1e21_V_per_m2": 73.8, "asymmetry": 0.13, "Vzz_axis": "towards a neighbouring I", "isotope": "127I", "quadrupole_coupling_size_MHz": 1227, "highest_NQR_line_MHz": 367}, "I2": {"Vzz_1e21_V_per_m2": 135, "asymmetry": 0.07, "Vzz_axis": "towards a neighbouring I", "isotope": "127I", "quadrupole_coupling_size_MHz": 2253, "highest_NQR_line_MHz": 675}, "I3": {"Vzz_1e21_V_per_m2": 72.5, "asymmetry": 0.12, "Vzz_axis": "towards a neighbouring I", "isotope": "127I", "quadrupole_coupling_size_MHz": 1205, "highest_NQR_line_MHz": 361}}}, "structure": {"cell": {"a": 8.76, "b": 9.647, "c": 9.451, "alpha": 109.05, "beta": 101.63, "gamma": 110.85}, "sites": [["C", "2i", 0.1102, 0.1734, 0.3776], ["C", "2i", 0.118, 0.0349, 0.3825], ["C", "2i", 0.1665, 0.4867, 0.3533], ["C", "2i", 0.172, 0.6335, 0.3585], ["C", "2i", 0.2299, 0.4792, 0.4971], ["C", "2i", 0.2357, 0.3289, 0.4974], ["C", "2i", 0.29, 0.619, 0.6408], ["C", "2i", 0.2872, 0.7595, 0.6349], ["C", "2i", 0.3688, 0.1957, 0.6163], ["C", "2i", 0.3674, 0.3385, 0.6178], ["H", "2i", 0.006, 0.1592, 0.2815], ["H", "2i", 0.0245, 0.9109, 0.2939], ["H", "2i", 0.1184, 0.3827, 0.2379], ["H", "2i", 0.1283, 0.6446, 0.2487], ["H", "2i", 0.2437, 0.9345, 0.5006], ["H", "2i", 0.3355, 0.6191, 0.7562], ["H", "2i", 0.3325, 0.8697, 0.7446], ["H", "2i", 0.4662, 0.1953, 0.7074], ["H", "2i", 0.4688, 0.4557, 0.7124], ["N", "2i", 0.2316, 0.7675, 0.4965], ["N", "2i", 0.2449, 0.0489, 0.5008], ["I", "2i", 0.2383, 0.4478, 0.9671], ["I", "2i", 0.2633, 0.1693, 0.0182], ["I", "2i", 0.2691, 0.8804, 0.061]], "relaxed_in": "r²SCAN+rVV10", "starting_structure": "a measured one from the Crystallography Open Database"}, "ground_state": {"method": "r²SCAN+rVV10", "program": "dft", "energy_above_hull_meV_per_atom": 220, "magnetic_order": "none"}, "notes_on_the_results": {"notes": ["By Löwdin's projections, I1's p orbital along the axis of Vzz holds 1.44 electrons, and the two across it 1.95 each on average; I2's p orbital along the axis of Vzz holds 1.11 electrons, and the two across it 1.96 each on average; I3's p orbital along the axis of Vzz holds 1.45 electrons, and the two across it 1.95 each on average. These counts move charge from anions to cations, so they compare only between sites with like neighbours, and to about 0.03 electron. In our tests such counts followed large changes of a gradient, but not always those of about 10%.", "Where the asymmetry is near 1, Vzz's sign and axis say little.", "The remaining notes are on the crystal's structure and ground state.", "In our tests on crystals of molecules, so narrow a gap in r²SCAN+rVV10 was typically 25 to 40% narrower than HSE06's, which may itself be too narrow."]}, "run_times": {"this_property": ["r²SCAN+rVV10 single point with electric field gradients (48 atoms, 64 k-points): 17 s on 16 vCPUs (AMD EPYC).", "r²SCAN+rVV10 single point (48 atoms, 64 k-points): 33 s on 16 vCPUs (AMD EPYC).", "Together these used 13 vCPU-minutes."]}}